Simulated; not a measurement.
{"formula": "BaNbSbO6", "space_group": "P-31c", "property": "point defect", "of": {"defect": "Sb on Nb's site"}, "method": {"name": "r²SCAN supercell at one k-point, searched from several starting structures in PBEsol, relaxed in VASP, given its energies by single points in our DFT code, corrected for its size, and set against HSE06's band edges", "program": "VASP 6.6.1 for the supercells' structures, with our DFT code for their energies, our DFT code for the band edges and the permittivity, and pydefect 0.10.1 for the correction", "known_error": "This sort of defect wasn't checked systematically, but donors' levels deeper than 0.1 eV were 0.4 eV from measured ones on average, and anion vacancies' 0.6 eV; formation energies were 0.5 eV off for Schottky and Frenkel pairs, nearly all in halides, and a like calculation of neutral oxygen vacancies was 0.8 eV off. All those tests but the oxygen vacancies' had VASP's energies for the supercells, and not our DFT code's. The cells weren't relaxed again in our DFT code, which would usually change the energies only slightly."}, "notes": ["Charges from +2 to −2 were calculated, in a supercell of 72 atoms whose images lie 10.7 Å apart. There, at one mean-value k-point, away from Γ, VASP relaxed 15 defect structures with PBEsol, and then, with r²SCAN, the best at each charge that the defect held. A relaxation stops, often at its first step in the second functional, once it is predicted to gain under 4 meV more in the first or 8 meV in the second, and that gain is counted. One that runs out of steps may have up to 50 meV left. The size correction (after Kumagai and Oba) uses a static permittivity of 12.2 to 15.5 by axis.", "O₂ is taken as no richer than at 1000 K and 1 bar, and all else is at 0 K.", "An electron that might trap itself beside it wasn't sought. Only the nearest neighbours are listed, so longer bonds may be left out. In such a compound of Nb, HSE06's gap may be too wide as well as too narrow, and the levels' depths err with it. The edges' error also passes into the formation energies of charged states, and of those with a shallow or localised carrier.", "The remaining notes are on the crystal's structure and ground state.", "In a wide-gap oxide of Ti, V, Nb, Ta, Mo or W, the gap in r²SCAN is typically 0 to 15% below the measured edge of absorption, by our tests."], "caution": "Some of these results are doubtful; see the notes after them.", "values": {"host_band_gap_eV": 4.21, "stable_charges": [0], "transition_levels": [], "formation_energy_with_fermi_level_at_valence_band_top_eV": {"0": -0.49}, "formation_energy_with_fermi_level_in_mid_gap_eV": -0.49, "growth_for_these_energies": {"favours_the_defect": "most", "chemical_potentials_from_elements_at_0_K_eV": {"Sb": null, "Nb": null}, "in_equilibrium_with": null}}, "structure": {"cell": {"a": 5.368, "c": 11.401}, "sites": [["Ba", "2b", 0, 0, 0], ["Nb", "2c", "1/3", "2/3", 0.25], ["Sb", "2d", "2/3", "1/3", 0.25], ["O", "12i", 0.0012, 0.393, 0.6523]], "relaxed_in": "r²SCAN", "starting_structure": "a calculated one from the Alexandria database"}, "ground_state": {"method": "r²SCAN", "program": "our DFT code", "energy_above_hull_meV_per_atom": 47, "magnetic_order": "none"}, "notes_on_the_results": {"notes": ["Its formation energy is below zero at every Fermi level, so either the crystal takes up this defect in bulk, or a competing phase that would limit it isn't listed.", "Aligned by the mean electrostatic potential, HSE06's valence-band top lies 0.77 eV below r²SCAN's, and its conduction-band bottom 0.35 eV above r²SCAN's, whose gap is 3.08 eV with the supercell's settings. These values leave out spin–orbit coupling, which hardly changes the ground state's gap. Unless it is said below, a deep level stays put while those edges move, so its depth changes by that edge's shift.", "The formation energies and levels are from single points in our DFT code with r²SCAN, at the same k-point, on the structures that VASP relaxed: the perfect cell's and the defect's at charges of +2 and 0, and also as the trapped hole distorts it. The elements' energies are our DFT code's too, as the chemical potentials are. The structures, the spins, the orbitals that decide which states count and the relaxation that follows a capture are VASP's. So are r²SCAN's own gap and band edges above, and the energy by which the perfect crystal traps a carrier, which therefore compares only roughly with the energies here.", "At a charge of 0, it has 6 O at 1.99 Å, where Nb had 6 O at 2.00 Å. At a charge of +1 the defect has the localised hole. It is shared by two O, which close from 2.55 to 2.24 Å and hold 46% of its orbital each. Another bond of 3.07 Å, between two Sb, lengthens by 0.28 Å.", "These energies put the crystal 47 meV per atom above its competing phases of other formulas, so it is taken as level with them, which narrows the chemical potentials' range or fixes them.", "The following capture's numbers are only for information, and aren't settled, since the energy of one of its two charges isn't. At a charge of +1 the defect can capture an electron from the conduction-band bottom, which frees 3.49 eV. The atoms then move, by 3.1 amu^½ Å in mass-weighted distance, and give 1.66 eV to phonons, so the emission peaks at 1.82 eV. Of that relaxation, 0.40 eV is the correction for the cell's size, mostly for the ions' polarisation beyond it. The motion and its forces are only those within the cell. By the forces that set off that motion, the phonons' mean energy is 60 meV, and so the Huang–Rhys factor is 28. That makes the band 0.74 eV wide at half its height in the cold, and 0.82 eV at 300 K. The two states' parabolas cross 0.50 eV up, which is the classical barrier to capture without light. Any error in HSE06's gap passes into these energies.", "A hole traps itself beside it by 0.70 eV, and in the perfect crystal by 0.80 eV, both by VASP, so the defect hardly binds it, and the energy and levels at a charge of +1 aren't counted.", "These numbers aren't settled, and are only for information. With the Fermi level at the valence-band top, the formation energy came out at −0.14 eV at a charge of +2 and −1.21 eV at +1. A localised carrier's energy is from an orbital of the distorted cell without it, and moves with its band edge from r²SCAN to HSE06. Counted from the valence-band top, the runs put the level (+1/0) at 0.72 eV.", "A further or more stable competing phase may rule out the chemical potentials that this study found for its formation energies, so those potentials aren't given. The formation energies themselves would hardly change."]}, "run_times": {"this_property": ["Our DFT code, r²SCAN single point (18 atoms, 48 k-points): 11 s on 4 vCPUs (AMD EPYC).", "Our DFT code, HSE06 single point (18 atoms, 32 k-points): 29 s on 16 vCPUs (AMD EPYC).", "Our DFT code, r²SCAN single point with band energies (18 atoms, 75 k-points, bands at 4 k-points): 9 s on 4 vCPUs (AMD EPYC).", "Our DFT code, r²SCAN DFPT Γ-point phonons, permittivity and Born charges with their ground state (18 atoms, 48 k-points, further k-points of its own for the field's response): 33 s on 16 vCPUs (AMD EPYC).", "pydefect, finite-size charge corrections, 18 runs: 2 to 6 s each on 4 vCPUs, summing to 46 s.", "Our DFT code, r²SCAN single point, 4 runs (72 atoms, 1 k-point): from 19 s to 46 s on 4 vCPUs (Intel Xeon), summing to 2.1 min.", "Our DFT code, r²SCAN single point with band energies (18 atoms, 75 k-points, bands at 14 k-points): 11 s on 4 vCPUs (Intel Xeon).", "Its runs, timed or not, include those on the perfect crystal, and any on an element, but not those behind its hull of competing phases."]}}